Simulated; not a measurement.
{"formula": "C26H32N4O8Zn", "space_group": "P-1", "property": "electric field gradients and quadrupole couplings", "method": {"name": "r²SCAN+rVV10", "program": "dft", "known_error": "In our tests on 74 crystals, 83 quadrupole couplings of various elements lay typically 10% from the measured ones, and within 25% four times in five, though small ones can be far off."}, "notes": ["The gradients are for atoms at rest. Vzz is the tensor's principal value of largest size. A coupling is the size of eQVzz/h, for the isotope's tabulated quadrupole moment Q (Stone, IAEA, INDC(NDS)-0833, 2021). A site's number counts its element's sites in the structure's order.", "Our tests had no ²H, and no ¹⁴N in a molecule. Where water or a CH₃, NH₃ or NH₄ group turns, a measured coupling is an average, and can be far smaller.", "The remaining notes are on the crystal's structure and ground state.", "The gap in r²SCAN+rVV10 is typically 20 to 30% too narrow, by our tests."], "caution": "Some of these results are doubtful; see the notes after them.", "structure": {"cell": {"a": 8.346, "b": 8.918, "c": 9.899, "alpha": 67.62, "beta": 64.34, "gamma": 77.55}, "sites": [["N", "2i", 0.1267, 0.1559, 0.0273], ["N", "2i", 0.2562, 0.9481, 0.8419], ["H", "2i", 0.0164, 0.3804, 0.9312], ["H", "2i", 0.1029, 0.3761, 0.0679], ["H", "2i", 0.093, 0.4817, 0.3025], ["H", "2i", 0.1484, 0.8007, 0.7117], ["H", "2i", 0.1405, 0.085, 0.1318], ["H", "2i", 0.1417, 0.0734, 0.3505], ["H", "2i", 0.2114, 0.6004, 0.8026], ["H", "2i", 0.2646, 0.0114, 0.7287], ["H", "2i", 0.285, 0.2619, 0.7899], ["H", "2i", 0.2832, 0.7065, 0.9773], ["H", "2i", 0.349, 0.7527, 0.4164], ["H", "2i", 0.3938, 0.2283, 0.9187], ["H", "2i", 0.4266, 0.7536, 0.7744], ["H", "2i", 0.391, 0.9265, 0.9834], ["H", "2i", 0.4668, 0.2355, 0.5158], ["H", "2i", 0.5134, 0.0231, 0.7796], ["Zn", "1a", 0, 0, 0], ["C", "2i", 0.0275, 0.3088, 0.0445], ["C", "2i", 0.1271, 0.7899, 0.2813], ["C", "2i", 0.1578, 0.7168, 0.8229], ["C", "2i", 0.1863, 0.4847, 0.3505], ["C", "2i", 0.2164, 0.6319, 0.3517], ["C", "2i", 0.2448, 0.1802, 0.4238], ["C", "2i", 0.2739, 0.3427, 0.4156], ["C", "2i", 0.2916, 0.7749, 0.8565], ["C", "2i", 0.3025, 0.1765, 0.8971], ["C", "2i", 0.3348, 0.6357, 0.4149], ["C", "2i", 0.3795, 0.0125, 0.8738], ["C", "2i", 0.3973, 0.3491, 0.4731], ["C", "2i", 0.4325, 0.496, 0.4718], ["O", "2i", 0.0449, 0.7894, 0.2008], ["O", "2i", 0.1469, 0.9134, 0.3042], ["O", "2i", 0.1521, 0.186, 0.3418], ["O", "2i", 0.3039, 0.0532, 0.4968]], "relaxed_in": "r²SCAN+rVV10", "starting_structure": "a measured one from the Crystallography Open Database"}, "values": {"sites": {"N1": {"Vzz_1e21_V_per_m2": -7.85, "asymmetry": 0.4, "Vzz_axis": "at 65° to the line to its nearest atom, an H", "isotope": "14N", "quadrupole_coupling_size_MHz": 3.88, "highest_NQR_line_MHz": 3.3}, "N2": {"Vzz_1e21_V_per_m2": -8.22, "asymmetry": 0.29, "Vzz_axis": "at 66° to the line to its nearest atom, an H", "isotope": "14N", "quadrupole_coupling_size_MHz": 4.06, "highest_NQR_line_MHz": 3.34}, "H1": {"Vzz_1e21_V_per_m2": 2.68, "asymmetry": 0.06, "isotope": "2H", "quadrupole_coupling_size_MHz": 0.186, "highest_NQR_line_MHz": 0.142}, "H2": {"Vzz_1e21_V_per_m2": 2.64, "asymmetry": 0.06, "isotope": "2H", "quadrupole_coupling_size_MHz": 0.182, "highest_NQR_line_MHz": 0.14}, "H3": {"Vzz_1e21_V_per_m2": 2.88, "asymmetry": 0.02, "isotope": "2H", "quadrupole_coupling_size_MHz": 0.199, "highest_NQR_line_MHz": 0.151}, "H4": {"Vzz_1e21_V_per_m2": 2.65, "asymmetry": 0.02, "isotope": "2H", "quadrupole_coupling_size_MHz": 0.183, "highest_NQR_line_MHz": 0.138}, "H5": {"Vzz_1e21_V_per_m2": 2.86, "asymmetry": 0.15, "isotope": "2H", "quadrupole_coupling_size_MHz": 0.198, "highest_NQR_line_MHz": 0.156}, "H6": {"Vzz_1e21_V_per_m2": 2.9, "asymmetry": 0.11, "isotope": "2H", "quadrupole_coupling_size_MHz": 0.2, "highest_NQR_line_MHz": 0.156}, "H7": {"Vzz_1e21_V_per_m2": 2.75, "asymmetry": 0.04, "isotope": "2H", "quadrupole_coupling_size_MHz": 0.19, "highest_NQR_line_MHz": 0.144}, "H8": {"Vzz_1e21_V_per_m2": 3.17, "asymmetry": 0.15, "isotope": "2H", "quadrupole_coupling_size_MHz": 0.219, "highest_NQR_line_MHz": 0.172}, "H9": {"Vzz_1e21_V_per_m2": 2.65, "asymmetry": 0.05, "isotope": "2H", "quadrupole_coupling_size_MHz": 0.183, "highest_NQR_line_MHz": 0.14}, "H10": {"Vzz_1e21_V_per_m2": 2.67, "asymmetry": 0.06, "isotope": "2H", "quadrupole_coupling_size_MHz": 0.184, "highest_NQR_line_MHz": 0.141}, "H11": {"Vzz_1e21_V_per_m2": 2.84, "asymmetry": 0.04, "isotope": "2H", "quadrupole_coupling_size_MHz": 0.196, "highest_NQR_line_MHz": 0.149}, "H12": {"Vzz_1e21_V_per_m2": 2.66, "asymmetry": 0.04, "isotope": "2H", "quadrupole_coupling_size_MHz": 0.184, "highest_NQR_line_MHz": 0.14}, "H13": {"Vzz_1e21_V_per_m2": 2.71, "asymmetry": 0.05, "isotope": "2H", "quadrupole_coupling_size_MHz": 0.187, "highest_NQR_line_MHz": 0.143}, "H14": {"Vzz_1e21_V_per_m2": 2.69, "asymmetry": 0.05, "isotope": "2H", "quadrupole_coupling_size_MHz": 0.186, "highest_NQR_line_MHz": 0.142}, "H15": {"Vzz_1e21_V_per_m2": 2.81, "asymmetry": 0.05, "isotope": "2H", "quadrupole_coupling_size_MHz": 0.194, "highest_NQR_line_MHz": 0.148}, "H16": {"Vzz_1e21_V_per_m2": 2.62, "asymmetry": 0.03, "isotope": "2H", "quadrupole_coupling_size_MHz": 0.181, "highest_NQR_line_MHz": 0.137}, "Zn": {"Vzz_1e21_V_per_m2": 10.6, "asymmetry": 0.24, "isotope": "67Zn", "quadrupole_coupling_size_MHz": 31.4, "highest_NQR_line_MHz": 9.32}, "C1": {"Vzz_1e21_V_per_m2": 2.47, "asymmetry": 0.28}, "C2": {"Vzz_1e21_V_per_m2": 3.58, "asymmetry": 0.27}, "C3": {"Vzz_1e21_V_per_m2": -0.69, "asymmetry": 0.89}, "C4": {"Vzz_1e21_V_per_m2": 3.55, "asymmetry": 0.08}, "C5": {"Vzz_1e21_V_per_m2": 2.7, "asymmetry": 0.29}, "C6": {"Vzz_1e21_V_per_m2": 3.56, "asymmetry": 0.86}, "C7": {"Vzz_1e21_V_per_m2": 2.16, "asymmetry": 0.65}, "C8": {"Vzz_1e21_V_per_m2": 2.6, "asymmetry": 0.32}, "C9": {"Vzz_1e21_V_per_m2": 2.27, "asymmetry": 0.32}, "C10": {"Vzz_1e21_V_per_m2": 3.55, "asymmetry": 0.08}, "C11": {"Vzz_1e21_V_per_m2": 2.34, "asymmetry": 0.33}, "C12": {"Vzz_1e21_V_per_m2": 3.31, "asymmetry": 0.03}, "C13": {"Vzz_1e21_V_per_m2": 2.58, "asymmetry": 0.41}, "O1": {"Vzz_1e21_V_per_m2": -13.1, "asymmetry": 0.5, "isotope": "17O", "quadrupole_coupling_size_MHz": 8.13, "highest_NQR_line_MHz": 2.33}, "O2": {"Vzz_1e21_V_per_m2": -13.6, "asymmetry": 0.6, "isotope": "17O", "quadrupole_coupling_size_MHz": 8.43, "highest_NQR_line_MHz": 2.38}, "O3": {"Vzz_1e21_V_per_m2": 12.7, "asymmetry": 0.28, "isotope": "17O", "quadrupole_coupling_size_MHz": 7.89, "highest_NQR_line_MHz": 2.33}, "O4": {"Vzz_1e21_V_per_m2": -14.5, "asymmetry": 0.11, "isotope": "17O", "quadrupole_coupling_size_MHz": 9.01, "highest_NQR_line_MHz": 2.7}}}, "ground_state": {"method": "r²SCAN+rVV10", "program": "dft", "energy_above_hull_meV_per_atom": 139, "magnetic_order": "none"}, "notes_on_the_results": {"notes": ["By Löwdin's projections, N1's p orbital along the axis of Vzz holds 1.68 electrons, and the two across it 1.22 each on average; N2's p orbital along the axis of Vzz holds 1.69 electrons, and the two across it 1.22 each on average. These counts move charge from anions to cations, so they compare only between sites with like neighbours, and to about 0.03 electron. In our tests such counts followed large changes of a gradient, but not always those of about 10%.", "Where the asymmetry is near 1, Vzz's sign and axis say little.", "The remaining notes are on the crystal's structure and ground state.", "Its volume ends 6% smaller than in the measured structure from which it began. The calculation leaves out thermal and zero-point expansion."]}, "run_times": {"this_property": ["r²SCAN+rVV10 single point with electric field gradients (71 atoms, 72 k-points): 32 s on 16 vCPUs (AMD EPYC).", "r²SCAN+rVV10 single point (71 atoms, 72 k-points): 48 s on 16 vCPUs (AMD EPYC).", "Together these used 21 vCPU-minutes."]}}